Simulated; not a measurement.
{"formula": "Mn2Si2O7", "space_group": "C2/m", "property": "electric field gradients and quadrupole couplings", "method": {"name": "r²SCAN+U (U = 1.7 eV on Mn)", "program": "dft", "known_error": "In our tests on 74 crystals, none a known magnet or with a U, 83 quadrupole couplings lay typically 10% from the measured ones, but small ones can be far off, and in four salts with nearly degenerate d orbitals Fe's Mössbauer splittings were mostly 1.6 to 3 times too large."}, "notes": ["The gradients are for atoms at rest. Vzz is the tensor's principal value of largest size. A coupling is the size of eQVzz/h, for the isotope's tabulated quadrupole moment Q (Stone, IAEA, INDC(NDS)-0833, 2021). A site's number counts its element's sites in the structure's order.", "The gradients are those of the magnetic state, whose order, uneven filling of the orbitals or slight distortion can give a site a gradient or an asymmetry that the structure's symmetry forbids. Where it makes a site's atoms differ, the largest is given. An NQR line leaves out the hyperfine field of that order, which would split it.", "The remaining notes are on the crystal's structure and ground state.", "In our tests on oxides, the gap in r²SCAN with a U missed measured ones by 0.5 eV on average, and was about as often too wide as too narrow.", "r²SCAN+U can choose the wrong magnetic order, or give one to a crystal that really has none."], "caution": "Some of these results are doubtful; see the notes after them.", "values": {"sites": {"Mn": {"Vzz_1e21_V_per_m2": 1.6, "asymmetry": 0.2, "Vzz_axis": "along c", "isotope": "55Mn", "quadrupole_coupling_size_MHz": 12.8, "highest_NQR_line_MHz": 3.8}, "Si": {"Vzz_1e21_V_per_m2": 2.12, "asymmetry": 0.16}, "O1": {"Vzz_1e21_V_per_m2": 9.15, "asymmetry": 0.11, "isotope": "17O", "quadrupole_coupling_size_MHz": 5.66, "highest_NQR_line_MHz": 1.69}, "O2": {"Vzz_1e21_V_per_m2": -7.35, "asymmetry": 0.43, "isotope": "17O", "quadrupole_coupling_size_MHz": 4.55, "highest_NQR_line_MHz": 1.32}, "O3": {"Vzz_1e21_V_per_m2": 6.9, "asymmetry": 0.91, "isotope": "17O", "quadrupole_coupling_size_MHz": 4.27, "highest_NQR_line_MHz": 1.15}}}, "structure": {"cell": {"a": 6.753, "b": 8.069, "c": 4.753, "beta": 109.55}, "sites": [["Mn", "4g", 0, 0.3133, 0], ["Si", "4i", 0.2042, 0, 0.4037], ["O", "2c", 0, 0, 0.5], ["O", "4i", 0.3983, 0, 0.7264], ["O", "8j", 0.2112, 0.1644, 0.2125]], "relaxed_in": "r²SCAN+U (U = 1.7 eV on Mn)", "starting_structure": "a calculated one from the Open Quantum Materials Database"}, "ground_state": {"method": "r²SCAN+U", "program": "dft", "energy_above_hull_meV_per_atom": 56, "magnetic_order": "antiferromagnetic"}, "notes_on_the_results": {"notes": ["By Löwdin's projections, Mn's d orbitals hold 4.97 electrons, and dxy + dx²−y² − (dxz + dyz)/2 − dz² is −0.19, with z along the axis of Vzz. These counts move charge from anions to cations, so they compare only between sites with like neighbours, and to about 0.03 electron. A positive imbalance makes Vzz more positive, but uneven p orbitals, which aren't counted, often outweigh it.", "Where the asymmetry is near 1, Vzz's sign and axis say little.", "The remaining notes are on the crystal's structure and ground state.", "In rougher runs, whose k-points may differ, another magnetic order lies only 2.0 meV per Mn above the one that is given, and has a gap in r²SCAN+U that is about 0.6 eV narrower.", "The electrons with a U may settle in several states, and this is the lowest that a search found in this cell."]}, "run_times": {"this_property": ["r²SCAN+U single point with electric field gradients (11 atoms, 324 k-points, spin-polarised): 28 s on 16 vCPUs (AMD EPYC).", "r²SCAN+U single point (11 atoms, 324 k-points, spin-polarised): 28 s on 16 vCPUs (AMD EPYC).", "Together these used 15 vCPU-minutes."]}}